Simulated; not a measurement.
{"formula": "CuCrGeS4", "space_group": "Imma", "property": "magnetocrystalline anisotropy and orbital moments", "method": {"name": "r²SCAN with spin–orbit coupling, in the projected form, by second variation, without the spins' canting", "program": "dft", "known_error": "On insulators with first-row d³ or high-spin d⁵ ions in our tests, it missed the measured anisotropy by up to 0.35 meV per magnetic atom. On eight of those in the DFT code, second variation missed by up to 0.13 meV, which was half of that crystal's measured value, and gave the wrong sign for one with a tiny anisotropy. r²SCAN has no unique form for spins that can tilt. On 60 random magnets with small cells, in the DFT code but with older PAW data and coarser k-meshes, the spin–orbit part in its multicollinear form, which we trust less, differed from the projected form's by a median of 21%, and had the other sign for 6."}, "notes": ["In the calculated order, spins are parallel out to 3.51 Å, and opposed in all of the Cr–Cr pairs at 6.07 Å and in 4/5 at 7.01 Å. The real crystal's pattern can be another.", "The anisotropy is for 0 K, and includes the dipolar energy. We haven't tested the orbital moments against measurements.", "An element's sites are numbered as they come in the structure.", "The remaining notes are on the crystal's structure and ground state.", "r²SCAN can choose the wrong magnetic order, or give one to a crystal that really has none."], "caution": "Some of these results are doubtful; see the notes after them.", "structure": {"cell": {"a": 7.017, "b": 7.063, "c": 9.866}, "sites": [["Cu", "4e", 0, 0.25, 0.6314], ["Cr", "4c", 0.25, 0.25, 0.25], ["Ge", "4a", 0, 0, 0], ["S", "8h", 0, 0.0179, 0.2426], ["S", "8i", 0.2396, 0.25, 0.0072]], "relaxed_in": "r²SCAN", "starting_structure": "a calculated one from the Alexandria database"}, "values": {"anisotropy_constant_MJ_per_m3": 0.023, "anisotropy_energy_meV_per_magnetic_atom": 0.018, "easy_axis": "a", "hard_axis": "b", "direction_is_clear_of_the_known_error": false, "orbital_moments_μB": {"spins along a": {"Cr": -0.016}, "spins along c": {"Cr": -0.016}}}, "ground_state": {"method": "r²SCAN", "program": "dft", "energy_above_hull_meV_per_atom": 0, "magnetic_order": "antiferromagnetic"}, "notes_on_the_results": {"notes": ["Spin–orbit coupling is added to the collinear state by second variation. In r²SCAN the spin moments within atomic spheres are Cr ±2.67, S1 ±0.05, S2 ±0.03 μB. Without spin–orbit coupling, and on a rough k-mesh, the gap is about 0.3 eV.", "The easiest direction comes out as a. Spins along c cost 0.0176 meV per magnetic atom more, and along b, the hardest, 0.0444. The barrier between the first two is K = 0.0230 MJ/m³, to within about 0.0001 from the k-points and their smearing. K is less than semilocal functionals usually miss by in an insulator, so which direction is easier isn't settled.", "In meV per magnetic atom, the energy along c less that along a is made of −0.025 from spin–orbit coupling in second variation and +0.043 from the dipolar fields between the atoms (without a sample's shape). Half the change in each element's spin–orbit energy is Cu +0.001, Cr −0.022, Ge +0.005, S −0.009. That splits what two elements cause together equally between them, and would add up to the first part if second order were exact.", "Orbital moments are means over a site's atoms, projected on orthogonalised (Löwdin) atomic orbitals, in second variation, and positive where parallel to the atom's spin.", "The dipolar part is summed over the spin density of the run without spin–orbit coupling. It leaves out each atom's field on itself, taking an atom to be all the points that lie nearest to it. With touching spheres as the atoms, it would be +0.042 meV per magnetic atom, in place of +0.043.", "In its projected form, r²SCAN sees the spin density only along the direction that is being tested, so a tilt of the spins away from that direction has no exchange field. Symmetry lets the spins cant when they lie along some of these directions. The projected form leaves out the energy of that canting, which can exceed the whole anisotropy, and reverse its sign. Second variation in the multicollinear form, which includes canting but can also give an ion a false anisotropy, above all one of spin ½, would make the whole energy along c less that along a +0.0228 meV per magnetic atom, in place of +0.0176.", "The finest k-mesh has 256 points, with a smearing of 0.05 eV. The directions are compared by their free energies at that smearing. The PAW data and the cutoff, of 528 eV, are the defaults of the DFT code.", "The remaining notes are on the crystal's structure and ground state.", "Without a U, the gap in r²SCAN of a compound with moments on an open d shell can be several times too narrow."]}, "run_times": {"this_property": ["r²SCAN single point (28 atoms, 32 k-points, spin-polarised): 27 s on 8 vCPUs (Intel Xeon).", "NumPy and SciPy, dipolar sum over the spin density: 18 s on 8 vCPUs (Intel Xeon).", "r²SCAN single point with force-theorem magnetic anisotropy, continued from the converged state, 3 runs (28 atoms, 32 k-points, spin-polarised): from 1.7 min to 6.3 min (256-point k-mesh for the non-self-consistent bands) on 8 vCPUs (Intel Xeon), summing to 13 min.", "Together these used 1.8 vCPU-hours."]}}